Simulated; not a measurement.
{"formula": "Mg2ZnGa9", "space_group": "P4/mmm", "property": "Bader charges", "method": {"name": "r²SCAN, with Bader's analysis of the density", "program": "our DFT code", "known_error": "In our tests on over 100 crystals, our DFT code's and VASP's mean charges of an element differed by 0.01 e in the median, and by about 0.3 e at most, in perchlorates, where our DFT code's match a calculation with all the electrons."}, "notes": ["Sites are numbered by element in the order of the structure's list, and are given only where an element's atoms differ by 0.05 e or more.", "A Bader charge is not an oxidation state: in a salt it's usually smaller, and in an alloy it also counts how the atoms share the space.", "Our own script averages the atoms' charges, and gives any maximum of the density on a bond between two like atoms of a non-metal or metalloid to those atoms.", "Electrons between the atoms, as in an electride, count as an atom's unless the density has a maximum there."], "values": {"mean_charges_e": {"Mg": 1.58, "Zn": 0.12, "Ga": -0.36}, "charges_of_unlike_sites_e": {"Ga1": -0.07, "Ga2": -0.52, "Ga3": -0.55, "Ga4": -0.27}, "mean_basin_volumes_Å3": {"Mg": 6.2, "Zn": 15.3, "Ga": 20.2}}, "structure": {"cell": {"a": 4.105, "c": 12.459}, "sites": [["Mg", "2g", 0, 0, 0.3324], ["Zn", "1a", 0, 0, 0], ["Ga", "1c", 0.5, 0.5, 0], ["Ga", "2e", 0, 0.5, 0.5], ["Ga", "2h", 0.5, 0.5, 0.3353], ["Ga", "4i", 0, 0.5, 0.1618]], "relaxed_in": "r²SCAN", "starting_structure": "a calculated one from the Alexandria database"}, "ground_state": {"method": "r²SCAN", "program": "our DFT code", "energy_above_hull_meV_per_atom": 100, "magnetic_order": "none"}, "run_times": {"this_property": ["Our DFT code, r²SCAN single point with Bader charges (12 atoms, 432 k-points): 27 s on 4 vCPUs (AMD EPYC)."]}}